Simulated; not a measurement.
{"formula": "LaZrF7", "space_group": "P2_1", "property": "phonon spectrum", "method": {"name": "harmonic phonons by finite displacements in r²SCAN", "program": "The DFT code for the forces and phonopy 4.13 for the interpolation, with our own scripts for the force constants and sums", "known_error": "In our tests of r²SCAN on insulators without moments, the highest optical frequency at Γ, without any longitudinal shift, was typically 1.3% from the measured one (91 crystals) and the entropy at 298 K 1.2% (62), with nine in ten within about 6 and 4%, but one soft polar mode was 30% too low."}, "notes": ["The force constants are from frozen waves at 8 distinct wavevectors, on a superlattice that is at least 11 Å across.", "The LO–TO splitting is from Born charges and ε∞ found by perturbation theory with r²SCAN.", "The optical frequencies at Γ are without the shift of the longitudinal modes.", "The sums over the modes are given whether or not the crystal survives to each temperature, and leave out anharmonicity and thermal expansion.", "An instability between the calculated wavevectors could be missed, as could a weak one to a uniform strain.", "The Debye temperature is that of a Debye spectrum with the same mean frequency, and can lie far from the usual one, which rests on the sound waves.", "The dispersion's lines are in the reciprocal axes of the conventional cell, and run from Γ up to the wave that doubles the primitive cell. A point with * is interpolated, which is least sure for the lowest branches, and can make a real mode imaginary. At ζ = 0 the longitudinal modes have their shift for that direction.", "Wavevectors q are in the reciprocal axes of the conventional cell.", "The remaining notes are on the crystal's structure and ground state.", "The gap of a halide in r²SCAN is typically 25 to 35% too narrow, by our tests."], "values": {"has_imaginary_modes": false, "highest_frequency_cm-1": 622, "optical_frequencies_at_gamma_cm-1": [33, 36, 55, 64, 69, 70, 96, 100, 118, 119, 124, 126, 130, 133, 139, 140, 145, 147, 151, 156, 160, 168, 175, 182, 192, 213, 219, 223, 231, 235, 238, 244, 254, 255, 256, 266, 278, 341, 391, 452, 458, 458, 460, 464, 469, 475, 478, 492, 562, 605, 620], "highest_longitudinal_frequency_at_gamma_cm-1": 622, "frequencies_at_zone_boundary_cm-1": {"q = (0, 0, 1/2)": [29, 31, 32, 36, 56, 59, 72, 82, 92, 94, 101, 108, 111, 115, 122, 128, 133, 133, 140, 140, 144, 154, 163, 170, 181, 181, 194, 198, 220, 223, 226, 233, 233, 239, 243, 252, 260, 260, 262, 271, 342, 399, 454, 458, 460, 460, 465, 471, 474, 478, 585, 598, 614, 617], "q = (1/2, 1/2, 0)": [33, 33, 54, 54, 62, 62, 79, 79, 93, 93, 113, 113, 123, 123, 129, 129, 137, 137, 139, 139, 142, 142, 155, 155, 175, 175, 189, 189, 197, 197, 233, 233, 243, 243, 253, 253, 259, 259, 282, 282, 369, 369, 454, 454, 464, 464, 477, 477, 487, 487, 556, 556, 607, 607], "q = (1/2, 0, 0)": [38, 40, 52, 64, 76, 79, 80, 87, 93, 101, 101, 107, 111, 117, 122, 122, 128, 137, 143, 149, 150, 161, 168, 168, 181, 181, 196, 198, 205, 211, 219, 227, 229, 245, 252, 254, 254, 259, 270, 273, 341, 386, 452, 454, 458, 461, 465, 468, 476, 486, 591, 607, 610, 613], "q = (1/2, 0, 1/2)": [44, 45, 71, 72, 77, 79, 80, 90, 94, 94, 105, 106, 109, 115, 119, 127, 134, 141, 148, 153, 156, 158, 165, 173, 175, 182, 199, 200, 210, 211, 216, 221, 234, 240, 241, 242, 258, 262, 271, 277, 341, 385, 453, 454, 458, 458, 464, 467, 470, 471, 607, 607, 613, 620], "q = (1/2, 1/2, 1/2)": [51, 51, 59, 59, 80, 80, 85, 85, 98, 98, 105, 105, 112, 112, 124, 124, 129, 129, 142, 142, 150, 150, 166, 166, 175, 175, 196, 196, 204, 204, 219, 219, 238, 238, 251, 251, 267, 267, 276, 276, 368, 368, 454, 454, 463, 463, 469, 469, 485, 485, 574, 574, 606, 606], "q = (0, 1/2, 0)": [58, 58, 74, 74, 84, 84, 87, 87, 101, 101, 105, 105, 113, 113, 127, 127, 134, 134, 141, 141, 151, 151, 162, 162, 181, 181, 191, 191, 214, 214, 224, 224, 233, 233, 251, 251, 259, 259, 269, 269, 368, 368, 453, 453, 464, 464, 467, 467, 481, 481, 594, 594, 608, 608], "q = (0, 1/2, 1/2)": [65, 65, 80, 80, 84, 84, 90, 90, 97, 97, 103, 103, 115, 115, 126, 126, 137, 137, 147, 147, 152, 152, 170, 170, 174, 174, 198, 198, 214, 214, 223, 223, 228, 228, 244, 244, 261, 261, 272, 272, 368, 368, 454, 454, 460, 460, 467, 467, 471, 471, 602, 602, 614, 614]}, "dispersion_cm-1": {"(ζ, 0, 0)": {"ζ = 0": [0, 0, 0, 33, 37, 55, 64, 69, 70, 96, 100, 118, 119, 125, 126, 130, 133, 139, 140, 147, 149, 154, 160, 163, 168, 182, 188, 212, 213, 223, 225, 231, 238, 243, 244, 254, 256, 256, 267, 278, 341, 396, 452, 458, 460, 463, 463, 474, 475, 492, 561, 604, 613, 620], "ζ = 1/4*": [25, 37, 42, 50, 55, 72, 75, 77, 78, 89, 101, 111, 117, 119, 128, 129, 131, 135, 145, 147, 149, 158, 161, 165, 171, 187, 192, 206, 210, 214, 222, 230, 233, 243, 246, 251, 259, 259, 267, 276, 341, 391, 452, 456, 459, 462, 464, 471, 476, 490, 576, 604, 611, 620], "ζ = 1/2": [38, 40, 52, 64, 76, 79, 80, 87, 93, 101, 101, 107, 111, 117, 122, 122, 128, 137, 143, 149, 150, 161, 168, 168, 181, 181, 196, 198, 205, 211, 219, 227, 229, 245, 252, 254, 254, 259, 270, 273, 341, 386, 452, 454, 458, 461, 465, 468, 476, 486, 591, 607, 610, 613]}, "(0, ζ, 0)": {"ζ = 0": [0, 0, 0, 33, 37, 55, 64, 69, 70, 96, 101, 119, 122, 124, 127, 130, 133, 139, 145, 147, 151, 155, 156, 164, 175, 175, 192, 200, 214, 219, 227, 231, 235, 238, 244, 254, 255, 257, 266, 279, 356, 391, 453, 458, 460, 463, 469, 473, 478, 492, 562, 602, 605, 622], "ζ = 1/4*": [32, 45, 50, 56, 59, 70, 76, 82, 83, 99, 106, 112, 118, 123, 127, 130, 132, 138, 141, 146, 149, 154, 158, 160, 178, 184, 196, 196, 216, 216, 222, 226, 232, 238, 247, 249, 258, 258, 267, 277, 359, 383, 453, 455, 461, 464, 469, 470, 477, 488, 576, 600, 604, 619], "ζ = 1/2": [58, 58, 74, 74, 84, 84, 87, 87, 101, 101, 105, 105, 113, 113, 127, 127, 134, 134, 141, 141, 151, 151, 162, 162, 181, 181, 191, 191, 214, 214, 224, 224, 233, 233, 251, 251, 259, 259, 269, 269, 368, 368, 453, 453, 464, 464, 467, 467, 481, 481, 594, 594, 608, 608]}, "(0, 0, ζ)": {"ζ = 0": [0, 0, 0, 33, 37, 55, 64, 69, 70, 96, 100, 118, 120, 124, 126, 131, 133, 139, 140, 145, 148, 151, 160, 168, 175, 182, 187, 204, 213, 223, 229, 232, 235, 238, 247, 254, 256, 256, 267, 278, 341, 402, 452, 458, 460, 461, 463, 473, 475, 492, 561, 604, 614, 620], "ζ = 1/4*": [19, 20, 34, 35, 48, 60, 62, 71, 80, 96, 101, 111, 117, 121, 124, 129, 131, 138, 140, 144, 146, 151, 164, 171, 173, 181, 193, 201, 216, 223, 228, 231, 233, 240, 245, 251, 255, 260, 267, 274, 342, 400, 453, 459, 460, 460, 464, 473, 475, 484, 572, 603, 612, 620], "ζ = 1/2": [29, 31, 32, 36, 56, 59, 72, 82, 92, 94, 101, 108, 111, 115, 122, 128, 133, 133, 140, 140, 144, 154, 163, 170, 181, 181, 194, 198, 220, 223, 226, 233, 233, 239, 243, 252, 260, 260, 262, 271, 342, 399, 454, 458, 460, 460, 465, 471, 474, 478, 585, 598, 614, 617]}}, "density_of_states": {"bin_width_cm-1": 40, "percent_of_modes": [1, 11, 14, 16, 10, 11, 12, 0, 1, 2, 0, 13, 2, 0, 3, 5]}, "mean_frequency_cm-1": 243, "mean_frequency_by_element_cm-1": {"La": 146, "Zr": 246, "F": 256}, "debye_temperature_of_the_mean_frequency_K": 465, "widest_gap_cm-1": 64, "branch_groups": [{"branches": 40, "range_cm-1": [0, 283], "kinetic_energy_percent": {"F": 74, "La": 15, "Zr": 11}}, {"branches": 2, "range_cm-1": [341, 403], "kinetic_energy_percent": {"F": 93}}, {"branches": 8, "range_cm-1": [450, 492], "kinetic_energy_percent": {"F": 84, "Zr": 16}}, {"branches": 4, "range_cm-1": [556, 622], "kinetic_energy_percent": {"F": 91}}], "zero_point_energy_meV_per_atom": 45.1, "vibrational_free_energy_meV_per_atom": {"50 K": 45, "100 K": 41, "200 K": 25, "298 K": 0, "600 K": -117, "1000 K": -331}, "vibrational_entropy_J_per_K_mol_atoms": {"50 K": 3.1, "100 K": 9.5, "200 K": 20.6, "298 K": 28.7, "600 K": 44.8, "1000 K": 57.2}, "isochoric_heat_capacity_J_per_K_mol_atoms": {"50 K": 6.0, "100 K": 12.6, "200 K": 19.0, "298 K": 21.6, "600 K": 24.0, "1000 K": 24.6}, "isochoric_specific_heat_at_298_K_J_per_g_K": 0.536, "mean_on_site_force_constant_N_per_m": {"La": 228, "Zr": 471, "F": 104}, "rms_displacement_along_one_axis_at_298_K_Å": {"La": 0.085, "Zr": 0.085, "F": 0.157}, "rms_displacement_along_one_axis_at_0_K_Å": {"La": 0.034, "Zr": 0.036, "F": 0.075}, "rms_displacement_by_axis_at_298_K_Å": {"La": {"a": 0.085, "b": 0.087, "c": 0.083}, "Zr": {"a": 0.084, "b": 0.088, "c": 0.082}, "F": {"a": 0.162, "b": 0.169, "c": 0.137}}}, "structure": {"cell": {"a": 6.36, "b": 5.91, "c": 8.548, "beta": 102.51}, "sites": [["La", "2a", 0.1581, 0, 0.1877], ["Zr", "2a", 0.3103, 0.0101, 0.7234], ["F", "2a", 0.0711, 0.7832, 0.7127], ["F", "2a", 0.0617, 0.6778, 0.0288], ["F", "2a", 0.1028, 0.2722, 0.7074], ["F", "2a", 0.2636, 1.0009, 0.4834], ["F", "2a", 0.3536, 0.019, 0.9637], ["F", "2a", 0.4579, 0.7449, 0.2696], ["F", "2a", 0.4552, 0.2734, 0.2564]], "relaxed_in": "r²SCAN", "starting_structure": "a calculated one from the Materials Project"}, "ground_state": {"method": "r²SCAN", "program": "dft", "energy_above_hull_meV_per_atom": 33, "magnetic_order": "none"}, "notes_on_the_results": {"notes": ["The zone's boundary is listed only where a wave doubles the cell. The softest mode there has 45% of its kinetic energy on F, 35% on La and 20% on Zr, and moves the atoms mostly along b. F moves furthest."]}, "run_times": {"this_property": ["r²SCAN single point, 55 runs (18 atoms, 32 k-points): 14 to 28 s each on 4 vCPUs (Intel Xeon), summing to 23 min.", "r²SCAN single point, 189 runs (36 atoms, 16 k-points): 9 to 45 s each on 16 vCPUs, summing to 50 min.", "r²SCAN DFPT permittivity and Born charges with their ground state (18 atoms, 36 k-points, further k-points of its own for the field's response): 15 s on 16 vCPUs (Intel Xeon).", "phonopy, phonon spectrum and thermal properties from given force constants (18 atoms): 6 s on 4 vCPUs (AMD EPYC).", "phonopy, phonon density of states from given force constants (18 atoms): 3 s on 4 vCPUs (AMD EPYC).", "phonopy, phonon dispersion from given force constants (18 atoms): 2 s on 4 vCPUs (AMD EPYC).", "Together these used 15 vCPU-hours."]}}